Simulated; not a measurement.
{"what": "The passage of one Ga atom through monolayer 1H-MoSe₂ with a vacancy of one Mo and three of its Se neighbours (cut from the upper face).", "series": ["Metals through monolayer 1H-MoSe₂ with a vacancy of one Mo and three of its Se neighbours (cut from the upper face) (the metal changes)", "Ga through openings in monolayer 1H-MoSe₂ (the opening changes)"], "method": "Plane-wave PAW DFT in our DFT code, with a smooth cutoff about 450 eV, Gaussian smearing of 0.01 eV, a dipole correction and a search for lower electronic states at each minimum and top. Structures, and every value that names no other method, are from r²SCAN+rVV10 on Γ alone, at its own lattice constant. The values of HSE06+rVV10, rev-vdW-DF2, RPBE are single points at those structures, and not their own minima or saddles. HSE06's rVV10 has our DFT code's own fitted damping. RPBE has no dispersion. Each value under energies includes the change that r²SCAN+rVV10 gave on a Γ-centred 3×3 k-mesh. The periodic cell is neutral, with one guest, and the sheet free-standing, with no substrate, metal film or field. Energies are static, with no zero-point or thermal terms, and with collinear spin and no spin–orbit coupling.", "search": "The learned potential PET-MAD-S 1.6 proposed the structures: it dropped the atom on up to ten spots of each face (or of one, where they're alike) and put it at 16 random places in the sheet, all within 2.5 Å of the defect's middle, and relaxed 5 ways through, of which 2 had their minima relaxed in DFT. The minima and tops given here were then relaxed in r²SCAN+rVV10, with every atom free and the cell fixed, the tops by a climbing elastic band. The atom was also dropped into the widest channel, and straight over the potential's best landing, in r²SCAN+rVV10 itself. The path is the lowest over all those hops, which may be joined through copies by symmetry. Hops that looked far lower than the highest weren't climbed. No search was made for a path on which one of the sheet's atoms goes on in the guest's place, so a lower route may exist. Bands were split at their relaxed dips, which then count as stops.", "lab_check": "The barriers are unchecked, as we found no measured one for a metal's passage through a known opening. Against related measurements, mostly on supported sheets or bulk crystals, r²SCAN+rVV10 missed two of our marks. Taking a top under the free atom's energy plus 0.3 eV as passable, it gave 4 of 5 reported outcomes (3 of them inferred with DFT's help), but not the only one that was blocked, Au at bilayer silica. For K on graphene it gave a binding 46% (0.46 eV) stronger, and a height just over 7% lower, than those on graphite, against marks of 25% and 7%. It met our marks on 6 bond lengths in graphene's holes (1.2% off on average; 4 are EXAFS fits of N-doped carbon powders) and on adatoms' sites and magnetism (5 of 6 right, but not Co's site).", "known_errors": "The search can miss a lower path or minimum. A second one, with other random starts and twice the effort, moved 5 of 58 random cases' barriers by over 0.1 eV: one down by 0.4 eV (53%), and four up by 8 to 14%. Another learned potential led DFT to a barrier over 0.1 eV lower in 2 of 27 (by 4 to 5%), and to such a deeper minimum in 1 of 28 (by 7% of its binding). Cells about twice as large moved 10 barriers by 0.05 eV on average (1.5% of their mean, but 45% of the smallest), and their binding energies by up to 7%, though the cases that depend most on the k-mesh weren't among them. In 4 cases VASP, on the same structures, differed by up to 0.02 eV in the barrier (at most 8%) and up to 0.13 eV in the binding energy (29% of that one).", "definitions": "A minimum counts if the guest has pulled none of the sheet's atoms from its place and lies within 3.3 Å of the defect's axis, or else only where no other was found. A landing is the lowest such one that an atom dropped from that side relaxed into, which can lie within the sheet, or at which the proposed paths stopped at over 2.2 Å from the middle on that side, if the way from there has the same top. A barrier is the path's top over that landing, so it leaves out the energy to get away again afterwards. The binding energy is the free atom's and the empty sheet's, less that of the deepest minimum that counts, which needn't lie on the path. A height is over the sheet's middle plane, as that lies about the atom. The solid metal is α-Ga. Where the atom slides on from such a landing, over humps of under 0.1 eV, to a minimum that still lies over 0.2 Å on its side, that is the landing instead.", "doubts": ["Some of these results are doubtful; see the notes after them."], "empty_sheet": {"cell": "Mo26Se51", "unstrained_lattice_constant_A": 3.304, "faces_are_alike": false, "widest_straight_channel_radius_to_the_nuclei_A": 1.8, "cell_moment_muB": {"r²SCAN+rVV10": 0.0, "HSE06+rVV10": 0.0, "rev-vdW-DF2": 0.0, "RPBE": 0.0}, "highest_filled_and_lowest_empty_level_from_the_upper_vacuum_eV": {"r²SCAN+rVV10": [-5.38, -4.5], "HSE06+rVV10": [-5.7, -4.41]}, "about": "This is the lowest form that was found from starts near the plain cut. One whose atoms have hopped to other sites could be lower.", "largest_move_as_the_opening_relaxed_A": 2.61, "rebuilt": "Its lowest form that was found, which is used here, has moved one Se from a height of -1.7 to 0.9 Å."}, "free_atom_moment_muB": {"r²SCAN+rVV10": 1.0, "HSE06+rVV10": 1.0, "rev-vdW-DF2": 1.0, "RPBE": 1.0}, "outcome": "From below the atom can stop at a height of -2.7 Å, but a way that never rises more than 0.1 eV above that leads on to a minimum that is 0.56 eV lower, in r²SCAN+rVV10 on the coarser k-mesh. So that minimum is taken as the landing. A trap lies on the path, out of which the atom has to climb about 0.4 eV in r²SCAN+rVV10, more than the barrier from above. On the way from below the atom meets a trap, out of which it has to climb about 0.8 eV in r²SCAN+rVV10, more than the barrier from that side. In r²SCAN+rVV10 the opening holds the atom 2.0 eV more tightly than the perfect sheet does, so getting away costs more than passing.", "energies": {"barrier_from_above_eV": {"r²SCAN+rVV10": 0.14, "HSE06+rVV10": 0.07, "rev-vdW-DF2": 0.15, "RPBE": 0.2}, "barrier_from_below_eV": {"r²SCAN+rVV10": 0.62, "HSE06+rVV10": 0.5, "rev-vdW-DF2": 0.37, "RPBE": 0.45}, "binding_energy_eV": {"r²SCAN+rVV10": 3.29, "HSE06+rVV10": 3.37, "rev-vdW-DF2": 2.9, "RPBE": 2.41}, "top_over_the_free_atom_eV": {"r²SCAN+rVV10": -2.45, "HSE06+rVV10": -2.69, "rev-vdW-DF2": -2.3, "RPBE": -1.71}, "top_over_the_deepest_minimum_eV": {"r²SCAN+rVV10": 0.84, "HSE06+rVV10": 0.68, "rev-vdW-DF2": 0.6, "RPBE": 0.7}, "deepest_minimum_over_the_solid_metal_eV": {"r²SCAN+rVV10": -0.26}, "top_over_the_solid_metal_eV": {"r²SCAN+rVV10": 0.58}, "deepest_minimum_over_an_adatom_on_the_perfect_sheet_eV": {"r²SCAN+rVV10": -2.05, "HSE06+rVV10": -2.02, "rev-vdW-DF2": -1.78, "RPBE": -1.83}, "top_over_an_adatom_on_the_perfect_sheet_eV": {"r²SCAN+rVV10": -1.21, "HSE06+rVV10": -1.34, "rev-vdW-DF2": -1.18, "RPBE": -1.13}}, "agreement": {"barrier_from_above": "The 4 functionals span 0.13 eV (93% of r²SCAN+rVV10's value), and agree on the sign.", "binding_energy": "The 4 functionals span 0.96 eV (29% of r²SCAN+rVV10's value), and agree on the sign.", "top_over_the_free_atom": "The 4 functionals span 0.98 eV (40% of r²SCAN+rVV10's value), and agree on the sign."}, "landing_from_above": {"height_A": 2.5, "nearest_neighbours_A": {"Se": [2.91], "Mo": [3.0, 3.16]}, "guest_hirshfeld_moment_muB": 0.06, "guest_bader_charge_e": 0.37, "largest_move_of_a_sheet_atom_A": 0.44, "cell_moment_muB": {"r²SCAN+rVV10": 1.0, "HSE06+rVV10": 1.0, "rev-vdW-DF2": 1.0, "RPBE": 1.0}, "highest_filled_and_lowest_empty_level_from_the_upper_vacuum_eV": {"r²SCAN+rVV10": [-5.16, -4.59], "HSE06+rVV10": [-5.48, -4.42]}}, "landing_from_below": {"height_A": -1.33, "nearest_neighbours_A": {"Se": [2.54, 2.54, 2.54], "Mo": [2.66, 2.66]}, "guest_hirshfeld_moment_muB": 0.09, "guest_bader_charge_e": 0.53, "largest_move_of_a_sheet_atom_A": 0.56, "cell_moment_muB": {"r²SCAN+rVV10": 1.0, "HSE06+rVV10": 1.0, "rev-vdW-DF2": 1.0, "RPBE": 1.0}, "highest_filled_and_lowest_empty_level_from_the_upper_vacuum_eV": {"r²SCAN+rVV10": [-5.29, -4.83], "HSE06+rVV10": [-5.59, -4.76]}}, "deepest_minimum": {"height_A": 0.1, "nearest_neighbours_A": {"Se": [2.47, 2.48, 2.48], "Mo": [2.68, 2.68]}, "guest_hirshfeld_moment_muB": 0.03, "guest_bader_charge_e": 0.52, "largest_move_of_a_sheet_atom_A": 0.51, "cell_moment_muB": {"r²SCAN+rVV10": 1.0, "HSE06+rVV10": 1.0, "rev-vdW-DF2": 1.0, "RPBE": 1.0}, "highest_filled_and_lowest_empty_level_from_the_upper_vacuum_eV": {"r²SCAN+rVV10": [-5.15, -4.77], "HSE06+rVV10": [-5.39, -4.72]}}, "top_of_the_path": {"height_A": 2.1, "nearest_neighbours_A": {"Mo": [2.87, 2.98]}, "guest_hirshfeld_moment_muB": 0.36, "guest_bader_charge_e": 0.4, "largest_move_of_a_sheet_atom_A": 0.24, "cell_moment_muB": {"r²SCAN+rVV10": 1.0, "HSE06+rVV10": 1.0, "rev-vdW-DF2": 1.0, "RPBE": 1.0}, "highest_filled_and_lowest_empty_level_from_the_upper_vacuum_eV": {"r²SCAN+rVV10": [-5.07, -4.64], "HSE06+rVV10": [-5.32, -4.46]}, "energy_of_bending_the_sheet_alone_eV": 0.1}, "path": {"about": "From above to below, in r²SCAN+rVV10, without the finer mesh. Energies count from the landing from above, and the images' include the smearing's entropy.", "steps": [{"minimum_eV": 0.0, "height_A": 2.5, "nearest_neighbours_A": {"Se": [2.91], "Mo": [3.0, 3.16]}}, {"hop": "climbed", "top_eV": 0.14, "images_height_A": [2.5, 2.1, 1.2, 0.86, 0.28, 0.1], "images_eV": [0.0, 0.14, -0.07, -0.34, -0.58, -0.69], "images_cell_moment_muB": [1.0, 1.0, 1.0, 1.0, 1.0, 1.0]}, {"minimum_eV": -0.69, "height_A": 0.1, "nearest_neighbours_A": {"Se": [2.47, 2.48, 2.48], "Mo": [2.68, 2.68]}}, {"hop": "climbed", "top_eV": -0.27, "images_height_A": [0.1, 0.1, -0.05, -0.47, -0.96, -1.33], "images_eV": [-0.69, -0.62, -0.51, -0.27, -0.43, -0.44], "images_cell_moment_muB": [1.0, 1.0, 1.0, 1.0, 1.0, 1.0]}, {"minimum_eV": -0.44, "height_A": -1.33, "nearest_neighbours_A": {"Se": [2.54, 2.54, 2.54], "Mo": [2.66, 2.66]}}], "crosses_this_far_from_the_axis_A": 0.7}, "structures": {"about": "Cartesian positions in Å, from r²SCAN+rVV10, of the guest and of 24 of the sheet's atoms about its way.", "cell": [[14.866, 8.583, 0.0], [-14.866, 8.583, 0.0], [0.0, 0.0, 17.0]], "empty": ["Mo 4.92 -2.83 -0.07", "Mo 3.38 0.04 -0.09", "Se 4.93 -0.96 1.61", "Se 4.98 -0.91 -1.74", "Se -3.30 1.85 1.64", "Se -3.29 1.95 -1.73", "Se 1.49 -0.78 -1.33", "Mo -1.69 2.83 -0.02", "Se 0.00 1.38 0.90", "Mo 1.69 2.83 -0.02", "Se 3.30 1.85 1.64", "Se 3.29 1.95 -1.73", "Se 1.67 4.68 1.64", "Se 1.63 4.73 -1.67", "Mo 4.96 2.87 -0.03", "Mo 0.00 -5.68 -0.05", "Mo -1.67 -2.89 -0.21", "Se 0.00 -3.60 1.54", "Se 0.00 -3.84 -1.81", "Mo 1.67 -2.88 -0.21", "Se 3.24 -3.75 1.56", "Se 3.32 -3.85 -1.78", "Mo -3.38 0.04 -0.09", "Se -1.49 -0.77 -1.32"], "landing_from_above": ["Ga 2.12 -1.05 2.38", "Mo 4.96 -2.86 -0.10", "Mo 3.34 -0.09 -0.18", "Se 4.92 -1.00 1.59", "Se 5.02 -0.95 -1.77", "Se -3.31 1.85 1.66", "Se -3.27 1.94 -1.71", "Se 1.65 -0.89 -1.72", "Mo -1.69 2.82 0.01", "Se 0.02 1.38 0.97", "Mo 1.62 2.88 0.01", "Se 3.24 1.76 1.58", "Se 3.21 1.94 -1.71", "Se 1.66 4.72 1.67", "Se 1.60 4.75 -1.68", "Mo 4.93 2.84 -0.04", "Mo 0.00 -5.65 -0.04", "Mo -1.72 -2.85 -0.18", "Se 0.03 -3.54 1.50", "Se 0.01 -3.78 -1.78", "Mo 1.77 -2.81 -0.22", "Se 3.29 -3.74 1.57", "Se 3.35 -3.87 -1.79", "Mo -3.37 0.04 -0.07", "Se -1.38 -0.72 -1.18"], "landing_from_below": ["Ga 0.00 1.08 -1.07", "Mo 4.92 -2.83 -0.08", "Mo 3.37 0.03 -0.14", "Se 4.91 -0.96 1.59", "Se 5.00 -0.92 -1.75", "Se -3.32 1.82 1.63", "Se -3.31 1.96 -1.74", "Se 1.60 -0.82 -1.60", "Mo -1.72 2.81 -0.01", "Se 0.00 1.54 1.43", "Mo 1.72 2.81 -0.01", "Se 3.32 1.82 1.63", "Se 3.31 1.96 -1.74", "Se 1.65 4.70 1.66", "Se 1.64 4.72 -1.66", "Mo 4.97 2.86 -0.03", "Mo 0.00 -5.68 -0.05", "Mo -1.63 -2.86 -0.21", "Se 0.00 -3.60 1.52", "Se 0.00 -3.86 -1.83", "Mo 1.63 -2.86 -0.21", "Se 3.22 -3.72 1.55", "Se 3.30 -3.84 -1.78", "Mo -3.37 0.03 -0.13", "Se -1.60 -0.82 -1.59"], "deepest_minimum": ["Ga 0.01 -0.72 0.04", "Mo 4.92 -2.83 -0.07", "Mo 3.32 -0.01 -0.12", "Se 4.88 -0.96 1.61", "Se 4.97 -0.92 -1.73", "Se -3.29 1.81 1.61", "Se -3.28 1.95 -1.71", "Se 1.66 -0.85 -1.80", "Mo -1.66 2.83 -0.01", "Se 0.00 1.45 1.21", "Mo 1.66 2.83 -0.01", "Se 3.29 1.81 1.61", "Se 3.27 1.95 -1.71", "Se 1.66 4.68 1.65", "Se 1.62 4.72 -1.68", "Mo 4.96 2.86 -0.03", "Mo 0.00 -5.70 -0.03", "Mo -1.66 -2.81 -0.15", "Se 0.00 -3.67 1.56", "Se 0.00 -3.83 -1.75", "Mo 1.66 -2.82 -0.15", "Se 3.24 -3.72 1.59", "Se 3.29 -3.81 -1.76", "Mo -3.32 -0.01 -0.12", "Se -1.66 -0.84 -1.79"], "top_of_the_path": ["Ga 1.86 -1.00 2.09", "Mo 4.95 -2.85 -0.06", "Mo 3.40 0.03 -0.11", "Se 4.94 -0.97 1.62", "Se 5.00 -0.95 -1.75", "Se -3.30 1.84 1.65", "Se -3.28 1.94 -1.71", "Se 1.59 -0.85 -1.53", "Mo -1.68 2.81 0.00", "Se 0.02 1.37 0.93", "Mo 1.67 2.86 0.01", "Se 3.29 1.85 1.63", "Se 3.25 1.96 -1.72", "Se 1.67 4.71 1.66", "Se 1.62 4.74 -1.66", "Mo 4.94 2.87 -0.04", "Mo -0.01 -5.66 -0.06", "Mo -1.73 -2.88 -0.21", "Se -0.02 -3.57 1.52", "Se -0.01 -3.81 -1.81", "Mo 1.70 -2.87 -0.22", "Se 3.26 -3.76 1.57", "Se 3.36 -3.86 -1.77", "Mo -3.38 0.03 -0.08", "Se -1.44 -0.76 -1.26"]}, "notes_on_the_results": {"doubts": ["The top is a crossing of two electronic states, and not a smooth saddle. Other functionals would put that crossing elsewhere, so their single points there are probably too low."]}, "run_times": ["relaxation with r²SCAN+rVV10 in our DFT code (3 atoms): 7 s on 8 vCPUs (AMD EPYC).", "starting structures, relaxed by the learned potential PET-MAD-S 1.6 (77 atoms): 65 s on 4 vCPUs (AMD EPYC).", "r²SCAN+rVV10 relaxations in our DFT code, with searches for lower electronic states, 33 runs (77 to 78 atoms): 201 to 2,020 s each on 16 vCPUs (AMD EPYC, Intel Xeon).", "a search for resting places and paths, by the learned potential PET-MAD-S 1.6 (78 atoms): 551 s on 8 vCPUs (AMD EPYC).", "r²SCAN+rVV10 climbing elastic band in our DFT code, with a search for lower electronic states at its top, 4 runs (78 atoms): 2,588 to 5,137 s each on 16 vCPUs (AMD EPYC, Intel Xeon).", "single points in our DFT code, with searches for lower electronic states, by r²SCAN+rVV10, rev-vdW-DF2, RPBE, 6 runs (1 to 78 atoms): 396 to 3,948 s each on 16 vCPUs (AMD EPYC, Intel Xeon).", "HSE06+rVV10 single point in our DFT code, started from r²SCAN+rVV10's, with searches for lower electronic states, 4 runs (78 atoms): 97 to 219 s each on one H100.", "single points in our DFT code, with searches for lower electronic states, by r²SCAN+rVV10 (77 atoms): 407 s on 16 vCPUs (AMD EPYC).", "HSE06+rVV10 single point in our DFT code, started from r²SCAN+rVV10's, with searches for lower electronic states, 2 runs (1 to 77 atoms): 32 to 182 s each on one H200.", "r²SCAN+rVV10 relaxation of the solid metal in our DFT code (4 atoms): 25 s on 8 vCPUs (AMD EPYC)."]}